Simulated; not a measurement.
{"formula": "SrGaIrO5", "space_group": "C2/c", "property": "a calculation that gave no result", "of": {"calculation": "the phonons' Boltzmann equation", "settings": {"functional": "r2SCAN", "temperature": 300, "grain": 100}}, "method": {"name": "the phonons' Boltzmann equation, for the crystal as relaxed in r²SCAN", "program": "dft"}, "notes": ["The remaining notes are on the crystal's structure and ground state.", "The magnetic orders were compared without spin–orbit coupling, which is strong on Ir, and can change which is lowest.", "r²SCAN can choose the wrong magnetic order, or give one to a crystal that really has none."], "caution": "The crystal's structure or ground state is in some doubt; see the notes after the results.", "structure": {"cell": {"a": 6.779, "b": 9.277, "c": 7.281, "beta": 114.58}, "sites": [["Sr", "4e", 0, 0.3346, 0.25], ["Ga", "4e", 0, 0.6942, 0.25], ["Ir", "4a", 0, 0, 0], ["O", "4e", 0, 0.0705, 0.25], ["O", "8f", 0.0989, 0.2014, 0.5936], ["O", "8f", 0.2012, 0.4377, 0.9216]], "relaxed_in": "r²SCAN", "starting_structure": "a calculated one from the Alexandria database"}, "ground_state": {"method": "r²SCAN", "program": "dft", "energy_above_hull_meV_per_atom": 27, "magnetic_order": "antiferromagnetic"}, "notes_on_the_results": {"notes": ["The conductivity isn't settled, since in 3 of the 23 pairs of displaced supercells the electrons settled with other magnetic moments than the crystal's at rest.", "The remaining notes are on the crystal's structure and ground state.", "Against the structure on which the magnetic orders were first compared, the lowest one's relaxation shifts atoms by up to 0.10 Å.", "The ground state's band edges weren't searched for again with spin–orbit coupling, so its gap with that may be too wide.", "Without a U, the gap in r²SCAN of a compound with moments on an open d shell can be several times too narrow.", "By the formula's charges, its Ir has four 5d electrons, and in an octahedron spin–orbit coupling usually leaves such an ion with no moment (J = 0). So the real crystal may well have no moments on Ir, and no order of them. In our tests K₂OsBr₆ and Ba₂YIrO₆ kept their moments even with the coupling, though both are really non-magnetic (Warzanowski et al., doi:10.1103/PhysRevB.108.125120, 2023; and Hammerath et al., arXiv:1707.06027, 2017)."]}, "run_times": {"this_calculation": ["Drawing of randomly displaced supercells: 5 s on 4 vCPUs (AMD EPYC).", "r²SCAN single point, 50 runs (spin-polarised): from 1.7 min (96 atoms, 12 k-points) to 20 min (160 atoms, 40 k-points) on 16 vCPUs, summing to 4.5 h.", "Together these used 72 vCPU-hours."]}}